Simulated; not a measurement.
{"formula": "Ir2MnGa", "space_group": "Fm-3m", "property": "magnetic moments under pressure", "method": {"name": "r²SCAN, from cells of slightly less and more volume with the shape and atoms relaxed, at 0 K", "program": "dft", "known_error": "In our tests of r²SCAN on three strongly magnetic metals, the net moment's fall with pressure was within 12% of the measured one in two of them, but three times too small in YFe₂, and in 29 crystals whose d ln m/d ln V was 1 or more, another meta-GGA found no magnetic order in half, and typically differed by a factor of two in the rest."}, "notes": ["The values leave out spin–orbit coupling.", "The remaining notes are on the crystal's structure and ground state.", "r²SCAN can give a metal moments that are too large, or that the real one lacks, and can choose the wrong order."], "caution": "The crystal's structure or ground state is in some doubt; see the notes after the results.", "values": {"log_moment_slope_with_log_volume": 0.49, "hydrostatic_bulk_modulus_GPa": 237}, "structure": {"cell": {"a": 6.053}, "sites": [["Ir", "8c", 0.25, 0.25, 0.25], ["Mn", "4a", 0, 0, 0], ["Ga", "4b", 0.5, 0.5, 0.5]], "relaxed_in": "r²SCAN", "starting_structure": "a calculated one from the Materials Cloud three-dimensional crystals database, as copied in the data set Massive Atomic Diversity"}, "ground_state": {"method": "r²SCAN", "program": "dft", "energy_above_hull_meV_per_atom": 0, "magnetic_order": "antiferromagnetic"}, "notes_on_the_results": {"notes": ["With 2% less and more volume (steps of 0.02 in ln V), and the shape and atoms relaxed, in the same magnetic order, the pressure changes by +4.97 and −4.50 GPa, which is a bulk modulus of 237 GPa.", "The integral of the spin density's size, which is 1.11 μB per atom, changes by −0.98% when squeezed and by +0.98% when stretched, so d ln m/d ln V is 0.49.", "The remaining notes are on the crystal's structure and ground state.", "In its magnetic order, a distortion shifts atoms by up to 0.01 Å, which is averaged out in the structure that is given."]}, "run_times": {"this_property": ["r²SCAN relaxation in a fixed cell, 5 runs (8 atoms, 864 k-points, spin-polarised): from 9 s (1 step) to 12 s (2 steps) on 16 vCPUs (AMD EPYC), summing to 53 s."]}}